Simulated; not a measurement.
{"formula": "SnGe", "space_group": "F-43m", "property": "plasma frequency and Fermi velocity", "method": {"name": "r²SCAN", "program": "The DFT code and BoltzTraP2 26.3.1", "known_error": "In our tests on 28 metals, its plasma frequencies missed the measured ones by 13% in the median and were mostly too high, most of all in the magnets Fe and FeSn, at 1.7 and 2.6 times the measured."}, "notes": ["The remaining notes are on the crystal's structure and ground state.", "r²SCAN puts grey tin, the reference for Sn, about 0.1 eV per atom too far below white tin, the metal (against the real difference in Mehl et al., arXiv:2010.07168). So a metal's formation energy can be about 0.1 eV too high for each Sn atom, as our fit to measured intermetallics also finds, with a wide scatter. That changes its energy above the hull only where elemental Sn is a competing phase."], "caution": "Some of these results are doubtful; see the notes after them.", "values": {"plasma_frequency_eV": null, "rms_fermi_velocity_1e5_m_per_s": null, "resistivity_times_mean_free_path_1e-16_ohm_m2": null}, "structure": {"cell": {"a": 6.129}, "sites": [["Sn", "4a", 0, 0, 0], ["Ge", "4c", 0.25, 0.25, 0.25]], "relaxed_in": "r²SCAN", "starting_structure": "a calculated one from the Alexandria database"}, "ground_state": {"method": "r²SCAN", "program": "dft", "energy_above_hull_meV_per_atom": 30, "magnetic_order": "none"}, "notes_on_the_results": {"notes": ["BoltzTraP2 interpolated the bands from 752 irreducible k-points. The sums over the Fermi surface are at 300 K, without spin–orbit coupling. The plasma frequency is Drude's, unscreened. All electrons are taken to have one mean free path λ, which isn't calculated. Correlations that make electrons heavier are left out. The figures below failed a check, so they are only a guide, and aren't given as values.", "The plasma frequency is 0.18 eV in all directions. The root-mean-square velocity is 5.03 × 10⁵ m/s.", "The resistivity times λ is 10000 × 10⁻¹⁶ Ω m² in all directions. A product of over 999 isn't given as a value, since it is only rough, and the k-mesh's noise can make it far too low.", "With under 0.02 states per eV and atom at the Fermi level the sums are unsure, since the k-meshes may miss or misjudge such small pockets of carriers. The valence and conduction bands overlap by next to nothing, if at all, so the number of carriers depends strongly on the temperature.", "A plasma frequency under 0.2 eV may be mostly the k-mesh's noise.", "The remaining notes are on the crystal's structure and ground state.", "Only estimates put some other structures of this formula higher, so one may still be lower. They rest partly on a stored DFT result in the DFT code's r²SCAN+rVV10, shifted by a fit to the scale of the DFT code's r²SCAN, and partly on a structure that a learned potential relaxed, and DFT didn't.", "The ground state's bands, in r²SCAN, touch or overlap only slightly, and that functional can close a real gap."]}, "run_times": {"this_property": ["r²SCAN single point with band energies, 7 runs (2 atoms, 9×9×9 k-mesh): from 5 s (bands at 320 k-points) to 8 s (bands at 752 k-points) on 4 vCPUs (AMD EPYC), summing to 46 s.", "BoltzTraP2, band interpolation and Boltzmann transport, 4 runs (2 atoms, 4 bands): from 6 s (56 irreducible k-points) to 13 s (752 irreducible k-points) on 4 vCPUs (AMD EPYC), summing to 33 s.", "Together these used 5.3 vCPU-minutes."]}}